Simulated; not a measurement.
{"formula": "Cs2TlCl3", "space_group": "R-3c", "property": "electric field gradients and quadrupole couplings", "method": {"name": "r²SCAN+rVV10", "program": "dft", "known_error": "In our tests on 74 crystals, 83 quadrupole couplings of various elements lay typically 10% from the measured ones, and within 25% four times in five, though small ones can be far off."}, "notes": ["The gradients are for atoms at rest. Vzz is the tensor's principal value of largest size. A coupling is the size of eQVzz/h, for the isotope's tabulated quadrupole moment Q (Stone, IAEA, INDC(NDS)-0833, 2021).", "Spin–orbit coupling is left out, which can move the gradients at and beside Tl. In our tests it moved some heavy elements' by next to nothing, and Bi's in Bi₂Se₃ by over half.", "We haven't compared a gradient at Tl with measurement, so the known error doesn't cover it.", "The remaining notes are on the crystal's structure and ground state.", "Without spin–orbit coupling, the gap in r²SCAN+rVV10 of a halide of Tl or Pb is typically about 10% too narrow.", "With spin–orbit coupling a gap in r²SCAN+rVV10 is usually too narrow, so it needn't be nearer the real one than the gap without."], "structure": {"cell": {"a": 7.936, "c": 24.843}, "sites": [["Cs", "12c", 0, 0, 0.1715], ["Tl", "6b", 0, 0, 0], ["Cl", "18e", 0.3614, 0, 0.25]], "relaxed_in": "r²SCAN+rVV10", "starting_structure": "a calculated one from the Alexandria database"}, "values": {"sites": {"Cs": {"Vzz_1e21_V_per_m2": -1.08, "asymmetry": 0.0, "isotope": "133Cs", "quadrupole_coupling_size_MHz": 0.09, "highest_NQR_line_MHz": 0.019}, "Tl": {"Vzz_1e21_V_per_m2": -3.44, "asymmetry": 0.0}, "Cl": {"Vzz_1e21_V_per_m2": 3.01, "asymmetry": 0.31, "Vzz_axis": "at 20° to its shortest bond (to Tl)", "isotope": "35Cl", "quadrupole_coupling_size_MHz": 5.94, "highest_NQR_line_MHz": 3.02}}}, "ground_state": {"method": "r²SCAN+rVV10", "program": "dft", "energy_above_hull_meV_per_atom": 70, "magnetic_order": "none"}, "notes_on_the_results": {"notes": ["By Löwdin's projections, Cl's p orbital along the axis of Vzz holds 1.80 electrons, and the two across it 1.84 each on average. These counts move charge from anions to cations, so they compare only between sites with like neighbours, and to about 0.03 electron. In our tests an imbalance of under 0.2 electron followed the gradient poorly."]}, "run_times": {"this_property": ["r²SCAN+rVV10 single point with electric field gradients (12 atoms, 108 k-points): 31 s on 4 vCPUs (Intel Xeon).", "r²SCAN+rVV10 single point (12 atoms, 108 k-points): 41 s on 4 vCPUs (Intel Xeon).", "Together these used 4.8 vCPU-minutes."]}}